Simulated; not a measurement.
{"formula": "GaSF", "space_group": "Pmn2_1", "property": "band gap", "method": {"name": "HSE06, without phonons or spin–orbit coupling, but for the values that name the coupling", "program": "dft", "known_error": "In our tests on crystals other than halides to which it gave 4 to 6 eV, HSE06 missed 14 measured band gaps by 0.4 eV on average, nearly always too narrow, and 28 edges of absorption by as much, either way."}, "notes": ["HSE06's band edges were sought on its k-mesh, at points where the ground state's bands lie at or near their edges, and where its own levels pointed to a narrower gap. So a place that symmetry doesn't fix is usually taken from those bands, and is only rough.", "Coordinates of k are in the reciprocal axes of the conventional cell."], "values": {"band_gap_eV": 4.79, "gap_type": "indirect", "valence_top_at": "near k = (0.03, 0, 0.23)", "conduction_bottom_at": "Γ", "least_direct_gap_eV": 4.87, "least_direct_gap_at": "Γ", "band_gap_with_spin_orbit_eV": 4.79}, "structure": {"cell": {"a": 3.61, "b": 6.338, "c": 4.964}, "sites": [["Ga", "2a", 0, 0.1404, 0], ["S", "2a", 0, 0.8205, 0.2217], ["F", "2a", 0, 0.3391, 0.2473]], "relaxed_in": "r²SCAN+rVV10", "starting_structure": "a calculated one from the Alexandria database"}, "ground_state": {"method": "r²SCAN+rVV10", "program": "dft", "energy_above_hull_meV_per_atom": 141, "band_gap_eV": 3.95, "magnetic_order": "none"}, "notes_on_the_results": {"notes": ["Spin–orbit coupling doesn't change the gap in r²SCAN on this structure, and so is taken not to change HSE06's."]}, "run_times": {"this_property": ["HSE06 single point with band energies (6 atoms, 54 k-points, bands at 5 k-points): 12 s on 16 vCPUs (Intel Xeon).", "r²SCAN single point, 2 runs (6 atoms): 6 s (80 k-points) and 12 s (300 k-points) on 4 vCPUs (Intel Xeon).", "r²SCAN single point with band energies, 2 runs (6 atoms, 80 k-points): 6 s (bands at 21 k-points) and 9 s (bands at 120 k-points) on 4 vCPUs (Intel Xeon).", "r²SCAN+SOC single point with band energies (6 atoms, 80 k-points, with a search for the band edges over many further k-points): 29 s on 16 vCPUs (Intel Xeon).", "Together these used 13 vCPU-minutes.", "Of these, the runs added for a study of the band edges with spin–orbit coupling (methods run: r²SCAN, r²SCAN+SOC) used 9.9 vCPU-minutes.", "A calculation may also rest on runs that weren't added for it."]}}